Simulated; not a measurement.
{"formula": "Li4NpO5", "space_group": "I4/m", "property": "band gap", "method": {"name": "HSE06, without phonons or spin–orbit coupling", "program": "dft", "known_error": "We have no test on such magnets, and in our tests on four magnetic dioxides of actinides HSE06 missed the measured gap by 0.3 eV on average."}, "notes": ["Whether the gap is direct is judged in the zone of the magnetic cell, which is 4 times as large as the crystal's primitive cell and folds its bands.", "Spin–orbit coupling, which is left out, splits a partly filled f shell, and may change this gap markedly.", "The remaining notes are on the crystal's structure and ground state.", "A partly filled 5f shell has several states in r²SCAN, and a calculation can end in one that is up to 0.1 eV per atom above the lowest, with another gap and another ranking of the magnetic orders.", "The ground state's moments on neptunium are the spins alone, without the orbital moments that spin–orbit coupling brings. The real moments on neptunium, and their order, may be quite different, or they may vanish.", "r²SCAN puts the filled 5f levels of neptunium too high and the empty ones too low, so the real gap may be much wider than r²SCAN's, as it was by 1.5 to 2 eV in our tests of three dioxides.", "r²SCAN can choose the wrong magnetic order, or give one to a crystal that really has none."], "values": {"band_gap_eV": 4.05, "gap_type": "indirect", "least_direct_gap_eV": 4.14, "band_gap_with_spin_orbit_eV": null}, "structure": {"cell": {"a": 6.654, "c": 4.416}, "sites": [["Li", "8h", 0.1886, 0.4153, 0], ["Np", "2a", 0, 0, 0], ["O", "2b", 0, 0, 0.5], ["O", "8h", 0.0871, 0.7132, 0]], "relaxed_in": "r²SCAN", "starting_structure": "a calculated one from the Materials Project"}, "ground_state": {"method": "r²SCAN", "program": "dft", "energy_above_hull_meV_per_atom": 0, "band_gap_eV": 2.03, "band_gap_with_spin_orbit_eV": 1.66, "magnetic_order": "antiferromagnetic"}, "notes_on_the_results": {"notes": ["HSE06 with spin–orbit coupling isn't set up here for magnets. The change that the coupling makes in r²SCAN would leave a gap of 3.68 eV, but what it does to this partly filled shell there needn't hold in HSE06."]}, "run_times": {"this_property": ["HSE06 single point with band energies, 2 runs (40 atoms, 3×3×3 k-mesh, bands at 4 k-points, spin-polarised): 6.5 to 7.7 min each on 16 vCPUs (AMD EPYC).", "PBEsol+U single point, 2 runs (40 atoms, 2×2×2 k-mesh, spin-polarised): 7 to 9 s each on 4 vCPUs (AMD EPYC).", "PBEsol+U search for the lowest filling of the orbitals (40 atoms, 2×2×2 k-mesh, spin-polarised, light settings): 12 s on 4 vCPUs (AMD EPYC).", "Together these used 3.8 vCPU-hours."]}}